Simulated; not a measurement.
{"formula": "BaYF5", "space_group": "P2_1/m", "property": "electric field gradients and quadrupole couplings", "method": {"name": "r²SCAN", "program": "dft", "known_error": "In our tests on 74 crystals, 83 quadrupole couplings of various elements lay typically 10% from the measured ones, and within 25% four times in five, though small ones can be far off."}, "notes": ["The gradients are for atoms at rest. Vzz is the tensor's principal value of largest size. A coupling is the size of eQVzz/h, for the isotope's tabulated quadrupole moment Q (Stone, IAEA, INDC(NDS)-0833, 2021). A site's number counts its element's sites in the structure's order.", "The remaining notes are on the crystal's structure and ground state.", "The gap of a halide in r²SCAN is typically 25 to 35% too narrow, by our tests."], "caution": "Some of these results are doubtful; see the notes after them.", "values": {"sites": {"Ba1": {"Vzz_1e21_V_per_m2": 11.2, "asymmetry": 0.16, "Vzz_axis": "at 55° to its shortest bond (to F)", "isotope": "137Ba", "quadrupole_coupling_size_MHz": 63.7, "highest_NQR_line_MHz": 32.0}, "Ba2": {"Vzz_1e21_V_per_m2": 4.5, "asymmetry": 0.49, "Vzz_axis": "at 67° to its shortest bond (to F)", "isotope": "137Ba", "quadrupole_coupling_size_MHz": 25.7, "highest_NQR_line_MHz": 13.3}, "Y1": {"Vzz_1e21_V_per_m2": -9.77, "asymmetry": 0.3}, "Y2": {"Vzz_1e21_V_per_m2": -4.57, "asymmetry": 0.58}, "F1": {"Vzz_1e21_V_per_m2": 2.88, "asymmetry": 0.19}, "F2": {"Vzz_1e21_V_per_m2": 1.29, "asymmetry": 0.45}, "F3": {"Vzz_1e21_V_per_m2": -4.38, "asymmetry": 0.91}, "F4": {"Vzz_1e21_V_per_m2": 3.58, "asymmetry": 0.22}, "F5": {"Vzz_1e21_V_per_m2": -2.77, "asymmetry": 0.7}, "F6": {"Vzz_1e21_V_per_m2": -2.54, "asymmetry": 0.8}, "F7": {"Vzz_1e21_V_per_m2": -4.63, "asymmetry": 0.68}}}, "structure": {"cell": {"a": 7.56, "b": 7.556, "c": 7.975, "beta": 91.12}, "sites": [["Ba", "2e", 0.1405, 0.25, 0.0344], ["Ba", "2e", 0.6675, 0.25, 0.763], ["Y", "2e", 0.2126, 0.25, 0.5203], ["Y", "2e", 0.6882, 0.25, 0.2419], ["F", "2e", 0.0225, 0.25, 0.723], ["F", "2e", 0.4842, 0.25, 0.0471], ["F", "2e", 0.5146, 0.25, 0.4604], ["F", "2e", 0.9342, 0.25, 0.3895], ["F", "4f", 0.1784, 0.5843, 0.9559], ["F", "4f", 0.2321, 0.0616, 0.316], ["F", "4f", 0.3405, 0.0462, 0.6903]], "relaxed_in": "r²SCAN", "starting_structure": "a calculated one from the Materials Project"}, "ground_state": {"method": "r²SCAN", "program": "dft", "energy_above_hull_meV_per_atom": 62, "magnetic_order": "none"}, "notes_on_the_results": {"notes": ["Where the asymmetry is near 1, Vzz's sign and axis say little.", "The remaining notes are on the crystal's structure and ground state.", "The crystal's relaxation began in space group P2_1 with 28 atoms in the primitive cell, and ended within 0.03 Å of the higher symmetry of space group P2_1/m.", "Another structure of this formula, one from the Materials Project in space group C2/c, lies 54 meV per atom below the crystal."]}, "run_times": {"this_property": ["r²SCAN single point with electric field gradients (28 atoms, 90 k-points): 13 s on 16 vCPUs (AMD EPYC)."]}}